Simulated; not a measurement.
{"material": "amorphous Zr₆₅W₁₄Cu₁₂Si₉", "family": "amorphous metals", "design": {"base": "Zr", "second": "Cu", "second_percent": 12, "third": "W", "third_percent": 14, "fourth": "Si", "fourth_percent": 9}, "nominal_atomic_percent": {"Cu": 12.0, "Si": 9.0, "W": 14.0, "Zr": 65.0}, "method": "One cell of this glass, which learned potentials quenched from the melt and DFT then relaxed. One cell's values scatter about the glass's. So fast a quench leaves more disorder than a real glass has, and the composition may really crystallise or unmix. VASP then calculated the cells in r²SCAN at one k-point, without spin. A cell counts as relaxed if no force is over 0.15 eV/Å. For the moduli, our DFT code relaxed the atoms of this cell further, to a tolerance of 0.01 eV/Å, in r²SCAN at one k-point, at VASP's volume and with spin treated as in VASP. No atom moved by more than 0.13 Å. Our DFT code then relaxed the atoms again under each of six strains, at ±1%. A cell gives no moduli if an atom then moves by over 0.15 Å. One k-point is coarse for a metal, so a finer mesh could move the moduli either way. The moduli are Voigt's averages, an upper bound. Neighbours are counted within the mean of their solid-angle shells, and their means are over the atoms. The mean bond length averages each kind of bond's median. The formation energy is from the elements' crystals and molecules, whose runs had their own cutoff and k-meshes, with no correction.", "check_against_measurements": {"summary": "Against measurements on amorphous metals, this method's mean error, and its root-mean-square error in a change, were: density 3% high and 9% (31 cases); Young's modulus 9% low and 17% (58 cases, and 2 with no value). Over amorphous materials of all sorts, they were 1% high and 2% for 50 bond lengths, and 1% high and 13% for 53 coordination numbers. No formation energy or thermal conductivity was compared. Magnetisations were compared almost only for alloys rich in Fe, Co and Ni. The spins start parallel, so a dilute alloy can keep a moment here and really be no ferromagnet, as Co₄₅Y₅₅ did, with 0.12 T. Moduli for which DFT relaxed the atoms under strain, as here, weren't compared with measurements. In those that were, a learned potential proposed how the atoms shift, which relaxes them less fully, and so gives stiffer values. So this record's method is probably further below measured moduli, on average, than that comparison shows.", "properties": {"density": {"bar": "missed, with an error in a change of 9%, against a bar of 5.5% and 80% for predicting no change", "least_change_taken_as_resolved": "10%"}, "Young's modulus": {"bar": "unchecked", "least_change_taken_as_resolved": "22%"}}}, "atoms_in_the_cell": {"Cu": 12, "Si": 9, "W": 14, "Zr": 65}, "density_g_per_cm3": 7.918, "youngs_modulus_gpa": 85.433, "mean_coordination": 12.06, "mean_bond_length_angstrom": 3.047, "formation_energy_ev_per_atom": -0.045, "bulk_modulus_gpa": 114.952, "shear_modulus_gpa": 31.041, "failures": [], "structure_from_the_learned_potential": {"cubic_cell_side_angstrom": 12.617, "positions_angstrom": {"Cu": [[6.228, 1.344, 3.497], [9.764, 12.149, 0.983], [6.844, 11.659, 3.383], [6.891, 4.554, 9.535], [6.579, 2.701, 7.815], [8.278, 8.051, 6.452], [3.726, 0.37, 11.504], [5.143, 10.185, 2.427], [5.809, 7.964, 11.155], [5.861, 5.076, 7.332], [9.842, 3.521, 4.613], [0.96, 2.315, 7.657]], "Si": [[5.688, 10.316, 5.226], [11.813, 5.967, 2.015], [3.496, 4.598, 11.753], [1.903, 3.496, 2.287], [12.35, 5.355, 10.028], [9.66, 8.278, 10.169], [9.784, 2.014, 0.841], [5.644, 6.524, 3.81], [2.483, 7.495, 1.616]], "W": [[9.07, 2.58, 9.247], [2.786, 7.848, 7.076], [1.778, 3.676, 9.989], [3.5, 7.18, 11.899], [6.662, 10.178, 7.687], [1.379, 5.763, 3.316], [5.855, 5.425, 11.951], [12.054, 0.741, 0.49], [1.41, 11.955, 12.325], [7.491, 0.804, 1.24], [0.922, 7.182, 5.422], [6.934, 5.545, 1.729], [2.488, 1.277, 9.462], [9.445, 10.43, 3.046]], "Zr": [[6.175, 3.987, 4.918], [4.844, 2.768, 10.259], [10.466, 0.459, 8.031], [8.622, 1.891, 6.179], [4.674, 12.324, 8.915], [9.463, 5.294, 10.176], [0.172, 8.321, 2.921], [11.793, 10.244, 10.078], [8.31, 5.981, 4.396], [0.252, 9.087, 7.394], [11.806, 1.697, 5.389], [3.533, 10.531, 6.814], [5.62, 7.686, 6.388], [1.296, 10.5, 4.86], [10.916, 6.954, 8.029], [1.959, 2.268, 12.495], [4.246, 10.262, 11.945], [6.412, 0.28, 11.512], [5.324, 7.854, 1.267], [1.136, 5.429, 0.145], [9.607, 4.961, 0.918], [7.401, 7.368, 8.927], [11.318, 3.223, 11.486], [7.396, 10.527, 0.874], [1.556, 7.447, 9.93], [3.838, 11.919, 4.033], [7.553, 0.208, 8.578], [2.081, 10.692, 9.755], [0.466, 12.086, 7.619], [10.428, 8.576, 5.072], [3.805, 3.056, 7.361], [3.535, 8.34, 4.092], [11.321, 3.656, 8.018], [0.019, 0.866, 10.264], [2.446, 10.357, 1.905], [5.303, 2.793, 0.87], [4.532, 0.015, 1.393], [11.853, 3.203, 2.36], [8.106, 7.416, 12.247], [1.255, 0.83, 2.88], [9.555, 0.342, 11.125], [2.524, 0.725, 6.058], [7.24, 8.779, 3.637], [8.269, 11.212, 5.623], [9.723, 7.78, 2.162], [3.876, 2.454, 3.9], [3.959, 5.264, 2.015], [7.549, 10.159, 10.403], [9.61, 0.613, 3.351], [1.258, 5.432, 7.631], [4.202, 5.795, 9.236], [0.963, 9.05, 12.403], [3.573, 5.529, 5.468], [8.555, 4.827, 7.25], [12.036, 11.08, 2.19], [11.171, 11.447, 5.277], [4.602, 8.977, 9.121], [10.247, 9.865, 12.478], [7.817, 3.11, 11.816], [8.041, 3.113, 2.663], [9.583, 9.953, 7.99], [1.195, 3.555, 5.03], [11.381, 5.622, 4.749], [11.289, 7.09, 11.991], [5.72, 0.549, 6.026]]}}, "structure_relaxed_by_dft": {"cubic_cell_side_angstrom": 12.592, "positions_angstrom": {"Cu": [[6.46, 1.452, 3.675], [9.727, 12.169, 1.091], [6.786, 11.682, 3.367], [6.806, 4.559, 9.526], [6.459, 2.701, 7.906], [8.089, 8.436, 6.326], [3.556, 0.071, 11.527], [5.103, 10.203, 2.288], [5.876, 7.77, 10.98], [5.847, 5.077, 7.234], [10.466, 3.123, 5.082], [0.956, 2.298, 7.622]], "Si": [[5.619, 10.295, 5.218], [11.776, 5.912, 1.918], [3.593, 4.64, 11.758], [1.92, 3.542, 2.247], [12.29, 5.318, 9.951], [9.668, 8.274, 10.132], [9.716, 2.063, 0.93], [5.556, 6.598, 3.822], [2.439, 7.499, 1.602]], "W": [[9.151, 2.543, 9.289], [2.668, 7.728, 7.068], [1.825, 3.714, 9.959], [3.431, 7.246, 11.849], [6.554, 10.272, 7.681], [1.35, 5.779, 3.311], [6.003, 5.404, 12.06], [11.957, 0.879, 0.544], [1.031, 11.951, 12.088], [7.438, 0.962, 1.304], [0.815, 7.301, 5.311], [6.965, 5.651, 1.885], [2.483, 1.232, 9.475], [9.444, 10.339, 3.041]], "Zr": [[5.963, 3.961, 4.767], [4.802, 2.687, 10.29], [10.409, 0.663, 7.748], [8.274, 1.954, 5.95], [4.692, 12.218, 8.947], [9.394, 5.266, 10.116], [0.059, 8.342, 2.769], [11.799, 10.351, 10.106], [8.141, 6.127, 4.706], [0.295, 9.072, 7.509], [12.199, 1.191, 5.104], [3.443, 10.431, 6.806], [5.502, 7.68, 6.374], [1.242, 10.383, 4.841], [10.87, 6.89, 7.926], [2.096, 2.288, 12.398], [4.705, 10.112, 11.822], [6.404, 0.309, 11.513], [5.285, 7.847, 1.199], [1.18, 5.422, 0.105], [9.477, 4.907, 0.833], [7.454, 7.406, 8.746], [11.289, 3.27, 11.495], [7.458, 10.635, 0.865], [1.546, 7.35, 9.858], [3.685, 11.741, 3.938], [7.561, 0.305, 8.599], [2.202, 10.547, 9.958], [0.492, 12.057, 7.77], [10.45, 8.478, 5.111], [3.735, 3.064, 7.29], [3.472, 8.394, 4.023], [11.321, 3.664, 7.882], [12.532, 1.125, 10.138], [2.462, 10.36, 1.511], [5.52, 2.977, 1.092], [4.618, 0.104, 1.416], [11.848, 3.16, 2.412], [8.097, 7.527, 12.274], [1.478, 0.807, 2.539], [9.626, 0.291, 11.129], [2.564, 0.618, 6.138], [7.141, 8.798, 3.551], [8.194, 11.258, 5.637], [9.593, 7.572, 2.241], [3.857, 2.305, 3.818], [3.958, 5.293, 2.044], [7.633, 10.19, 10.389], [9.523, 0.585, 3.479], [1.225, 5.351, 7.576], [4.174, 5.752, 9.213], [0.865, 8.869, 12.32], [3.485, 5.584, 5.423], [8.502, 4.693, 7.285], [12.019, 11.25, 2.33], [11.123, 11.177, 5.526], [4.547, 8.845, 9.047], [10.334, 9.827, 12.567], [7.812, 3.028, 11.71], [8.402, 3.384, 3.046], [9.59, 10.027, 8.03], [1.177, 3.546, 5.013], [11.258, 5.589, 4.629], [11.227, 6.995, 11.929], [5.557, 0.427, 6.094]]}}, "run_times": ["tight r²SCAN relaxation in our DFT code, 6 runs (100 atoms): 65 to 210 s each on 16 vCPUs (AMD EPYC, Intel Xeon).", "r²SCAN relaxations in our DFT code at a strain of each sign, 26 runs (100 atoms): 64 to 190 s each on 16 vCPUs (AMD EPYC, Intel Xeon)."]}